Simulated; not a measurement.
{"formula": "YV6Sn6", "space_group": "P6/mmm", "property": "vacancy", "of": {"defect": "Y vacancy", "charge": 0}, "method": {"name": "r²SCAN supercell, relaxed in a fixed cell", "program": "dft", "known_error": "In 25 pure metals the vacancy's energy was 0.3 eV from the measured one on average and up to 1.1 eV off; no alloy or metallic compound was checked, and of magnetic compounds only two oxides, whose O vacancies were 0.3 and 0.9 eV too high."}, "notes": ["The values leave out spin–orbit coupling.", "The remaining notes are on the crystal's structure and ground state.", "r²SCAN puts grey tin, the reference for Sn, about 0.1 eV per atom too far below white tin, the metal (against the real difference in Mehl et al., arXiv:2010.07168). So a metal's formation energy can be about 0.1 eV too high for each Sn atom, as our fit to measured intermetallics also finds, with a wide scatter. That changes its energy above the hull only where elemental Sn is a competing phase."], "values": {"formation_energy_with_its_atom_put_in_its_element_eV": null, "element_as": null, "change_of_net_moment_muB": null}, "structure": {"cell": {"a": 5.477, "c": 9.219}, "sites": [["Y", "1a", 0, 0, 0], ["V", "6i", 0.5, 0, 0.2486], ["Sn", "2c", "1/3", "2/3", 0], ["Sn", "2d", "1/3", "2/3", 0.5], ["Sn", "2e", 0, 0, 0.3296]], "relaxed_in": "r²SCAN", "starting_structure": "a calculated one from the Materials Project"}, "ground_state": {"method": "r²SCAN", "program": "dft", "energy_above_hull_meV_per_atom": 8, "magnetic_order": "none"}, "notes_on_the_results": {"notes": ["Its energy isn't settled. It changes the moments of atoms over 5.3 Å away by up to 1.6 μB, so either its own holes or electrons have settled far from it, or the whole supercell has turned magnetic. In a supercell of 52 atoms that repeats every 10.7 Å, the calculation gave 1.56 eV for the vacancy, against hcp Y (space group P6_3/mmc, ferromagnetic in r²SCAN, unlike the real metal; the moments lower that metal by about 40 meV per Y atom). The cell's net moment changed by 5.20 μB. A lone vacancy's energy in this crystal may be very different, so nothing here counts as a value. A learned potential (PET-OMat) gave DFT its first guess."]}, "run_times": {"this_property": ["The learned potential PET-OMat, relaxations of a supercell with a vacancy (51 atoms, 1 defect position): 19 s on 16 vCPUs (Intel Xeon).", "r²SCAN relaxation in a fixed cell, 5 runs (16 k-points): from 19 s (52 atoms, 4 steps) to 42 s (51 atoms, spin-polarised, 5 steps) on 16 vCPUs (AMD EPYC), summing to 2.5 min.", "r²SCAN single point, 6 runs (51 atoms, spin-polarised): from 26 s (16 k-points) to 2.6 min (189 k-points) on 16 vCPUs (AMD EPYC), summing to 8.2 min.", "r²SCAN single point, 2 runs (13 atoms): 10 s (64 k-points) and 49 s (756 k-points) on 4 vCPUs (AMD EPYC).", "Together these used 3.0 vCPU-hours.", "Its runs, timed or not, include those on the perfect crystal, but not any shared ones behind its element's energy."]}}